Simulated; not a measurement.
{"formula": "InS", "space_group": "Pnnm", "property": "surface energy and band edges", "of": {"face": "(1 0 0)", "termination": "S, with In at 1.57 Å and S at 2.35 Å beneath it as cut"}, "method": {"name": "r²SCAN on a slab", "program": "dft"}, "notes": ["The cut isn't flat, but goes round some atoms.", "The cut breaks 4.7 In–S (2.53 Å) bonds per nm², for the two new faces together.", "The slab is bare and stoichiometric. A learned potential (PET-OMat) chose its cut and starting positions, from which r²SCAN relaxed it, with its middle held.", "The remaining notes are on the crystal's structure and ground state.", "The gap in r²SCAN is typically 20 to 30% too narrow, by our tests."], "caution": "Some of these results are doubtful; see the notes after them.", "values": {"surface_energy_J_per_m2": null, "ionisation_energy_eV": null, "electron_affinity_eV": null}, "structure": {"cell": {"a": 4.706, "b": 10.657, "c": 3.964}, "sites": [["In", "4g", 0.124, 0.1194, 0], ["S", "4g", 0.0419, 0.6552, 0]], "relaxed_in": "r²SCAN", "starting_structure": "a measured one from the Crystallography Open Database", "slab": {"atoms": 24, "thickness_A": 14.1, "surface_cell": {"a": 3.96, "b": 10.66, "gamma": 90.0}}}, "ground_state": {"method": "r²SCAN", "program": "dft", "energy_above_hull_meV_per_atom": 0, "magnetic_order": "none"}, "notes_on_the_results": {"notes": ["More than 3.5 Å below the face, neighbouring atoms move 0.5 Å against each other as the slab relaxes, so it may no longer be a piece of this crystal. So its figures are unreliable, and none is given as a value.", "The remaining notes are on the crystal's structure and ground state.", "Its volume ends 7% larger than in the measured structure from which it began, which is beyond the usual error."], "on_the_method": {"known_error": "None applies, since it gives no value."}}, "run_times": {"this_property": ["The learned potential PET-OMat, screening and relaxations of candidate slabs, 3 runs (at most 128 atoms): from 29 s (1 face) to 4.8 min (13 faces) on 16 vCPUs, summing to 6.1 min.", "r²SCAN relaxation in a fixed cell, 6 runs (cell with vacuum): from 22 s (24 atoms, 20 k-points, 3 steps) to 2.1 min (24 atoms, 10 k-points, 6 steps) on 16 vCPUs, summing to 8.6 min.", "r²SCAN single point, 10 runs: from 7 s (8 atoms, 90 k-points) to 77 s (24 atoms, 12 k-points, cell with vacuum) on 4 vCPUs, summing to 5.8 min.", "r²SCAN single point (40 atoms, 12 k-points, cell with vacuum): 21 s on 16 vCPUs (AMD EPYC).", "r²SCAN single point with band energies, 2 runs (cell with vacuum): 39 s (40 atoms, 12 k-points, bands at 21 k-points) and 83 s (24 atoms, 30 k-points, bands at 33 k-points) on 16 vCPUs (AMD EPYC).", "r²SCAN single point with band energies, 2 runs (8 atoms, bands at 1 k-point): 7 s (64 k-points) and 7 s (36 k-points) on 4 vCPUs (Intel Xeon).", "HSE06 single point with band energies (8 atoms, 64 k-points, bands at 6 k-points): 86 s on 16 vCPUs (Intel Xeon).", "HSE06 single point, 2 runs (cell with vacuum): 1.9 min (16 atoms, 12 k-points) and 10 min (24 atoms, 8 k-points) on 16 vCPUs.", "Together these used 8.6 vCPU-hours.", "These runs were for 4 cuts of its faces together."]}}